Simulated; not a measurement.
{"formula": "Co2AsP", "space_group": "P2_1/m", "property": "magnetic moments under pressure", "method": {"name": "r²SCAN, from cells of slightly less and more volume with the shape and atoms relaxed, at 0 K", "program": "dft", "known_error": "In our tests of r²SCAN on three strongly magnetic metals, the net moment's fall with pressure was within 12% of the measured one in two of them, but three times too small in YFe₂, and in 29 crystals whose d ln m/d ln V was 1 or more, another meta-GGA found no magnetic order in half, and typically differed by a factor of two in the rest."}, "notes": ["The remaining notes are on the crystal's structure and ground state.", "r²SCAN puts the magnetic metals Cr, Fe and Co too low in energy beside many of their compounds, so one that has been made can seem unstable, most of all where that element is among its competing phases.", "r²SCAN can give a metal moments that are too large, or that the real one lacks, and can choose the wrong order."], "structure": {"cell": {"a": 5.1, "b": 3.355, "c": 5.745, "beta": 90.14}, "sites": [["Co", "2e", 0.0014, 0.25, 0.3126], ["Co", "2e", 0.4942, 0.25, 0.2245], ["As", "2e", 0.2022, 0.25, 0.9137], ["P", "2e", 0.6994, 0.25, 0.5801]], "relaxed_in": "r²SCAN", "starting_structure": "a calculated one from the Open Quantum Materials Database"}, "values": {"log_moment_slope_with_log_volume": 1.99, "hydrostatic_bulk_modulus_GPa": 175}, "ground_state": {"method": "r²SCAN", "program": "dft", "energy_above_hull_meV_per_atom": 63, "magnetic_order": "ferromagnetic"}, "notes_on_the_results": {"notes": ["With 2% less and more volume (steps of 0.02 in ln V), and the shape and atoms relaxed, in the same magnetic order, the pressure changes by +3.68 and −3.34 GPa, which is a bulk modulus of 175 GPa. Each 1% of volume changes a by 0.27%, b by 0.31% and c by 0.42%, and the angles too.", "The integral of the spin density's size, which is 0.20 μB per atom, changes by −3.69% when squeezed and by +4.25% when stretched, so d ln m/d ln V is 1.99. The net moment changes by −0.020 and +0.023 μB per formula unit."]}, "run_times": {"this_property": ["r²SCAN relaxation in a fixed cell, 7 runs (8 atoms, 840 k-points, spin-polarised): from 19 s (2 steps) to 74 s (5 steps) on 16 vCPUs, summing to 5.3 min."]}}